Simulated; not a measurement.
{"formula": "LaAu2Al", "space_group": "R-3m", "property": "relaxed structure and formation energy", "method": {"name": "r²SCAN", "program": "our DFT code", "known_error": "On alloys and other crystals with few anions or none in our tests, it missed measured formation enthalpies by 0.05 eV per atom and volumes by 1.5% on average. Its competing phases and elements may have used any of our builds. Put on one zero, their energies agreed within 0.13 meV per atom in nine of ten, but about one magnetic run in fifty ended in another state."}, "notes": ["A learned potential took the relaxation's first steps, and DFT finished it. No distortion of lower symmetry was looked for, except any that an order of spins or orbitals brings, so the crystal may be unstable against one.", "The values with spin–orbit coupling rest on a further run, with no atom moved. All the others leave it out. In our tests on six compounds, our DFT code and VASP differed by 0.01 eV per atom on average in the coupling's effect on the formation energy.", "The hull is built from a list of measured and predicted phases of these elements, in the same method. Most of those were relaxed by a learned potential and then loosely by DFT, which in a few left the potential's cell as it was.", "In our tests the cohesive energies of 22 transition metals missed by 0.4 eV per atom on average, and a compound carries its elements' errors in proportion.", "The states at the Fermi level are averaged over about 0.1 eV.", "The formation energy is relative to double hcp La, fcc Au and fcc Al.", "Our list of phases has no other structure of this formula, so none was compared."], "values": {"formation_energy_eV_per_atom": -0.772, "energy_above_hull_meV_per_atom": 78, "cohesive_energy_eV_per_atom": 4.36, "band_gap_eV": 0.0, "states_at_fermi_level_per_eV_per_atom": 0.7, "unenhanced_sommerfeld_coefficient_mJ_per_K2_per_mol_of_atoms": 1.66, "density_g_per_cm3": 10.23, "volume_Å3_per_atom": 22.71, "magnetic_order": "none", "formation_energy_with_spin_orbit_eV_per_atom": -0.805, "band_gap_with_spin_orbit_eV": 0.0, "states_at_fermi_level_with_spin_orbit_per_eV_per_atom": 0.72, "dimensions_of_bonding": 3, "is_polar": false, "nearest_neighbours_Å": {"Au–Al": 2.66, "La–Au": 3.19}, "neighbours": {"La": "8 Au (6 at 3.19 and 2 at 3.46 Å) and 6 Al at 3.71 Å", "Au": "3 Al at 2.66 Å, 3 Au at 2.98 Å and 4 La (3 at 3.19 and 1 at 3.46 Å)", "Al": "6 Au at 2.66 Å and 6 La at 3.71 Å [distorted icosahedron]"}, "lowest_mixture_of_other_formulas": [{"formula": "LaAu2Al2", "space_group": "P4/nmm", "share_of_atoms": 0.625, "formation_energy_eV_per_atom": -0.83, "structure_is_by_analogy": true}, {"formula": "LaAu2", "space_group": "Imma", "share_of_atoms": 0.375, "formation_energy_eV_per_atom": -0.883, "structure_is_from": "the Materials Project"}], "energy_above_that_mixture_meV_per_atom": 78}, "structure": {"cell": {"a": 4.414, "c": 16.15}, "sites": [["La", "3a", 0, 0, 0], ["Au", "6c", 0, 0, 0.2142], ["Al", "3b", 0, 0, 0.5]], "relaxed_in": "r²SCAN", "before_relaxation": {"source": "a calculated one from the Alexandria database", "space_group": "R-3m", "cell": {"a": 4.443, "c": 16.155}, "sites": [["La", "3a", 0, 0, 0], ["Au", "6c", 0, 0, 0.2165], ["Al", "3b", 0, 0, 0.5]]}}, "notes_on_the_results": {"notes": ["No lower state came from starting with parallel or opposed spins."]}, "run_times": {"relaxation_and_ground_state": ["The learned potential PET-MAD, first guess at the structure, which DFT may not use (4 atoms): 11 s on 4 vCPUs (AMD EPYC).", "Our DFT code, r²SCAN single point, 7 runs: from 5 s (4 atoms, 8×8×8 k-mesh, light settings) to 16 s (8 atoms, 256 k-points, spin-polarised, light settings) on 4 vCPUs (Intel Xeon), summing to 63 s.", "Our DFT code, r²SCAN single point, 2 runs (8 atoms, spin-polarised, light settings): 6 s (256 k-points) and 10 s (216 k-points) on 16 vCPUs (Intel Xeon).", "Our DFT code, r²SCAN relaxation (4 atoms, 500 k-points, 6 steps): 13 s on 4 vCPUs (Intel Xeon).", "Our DFT code, r²SCAN relaxation (4 atoms, 2,560 k-points, 5 steps): 7 s on 16 vCPUs (AMD EPYC).", "Our DFT code, r²SCAN single point with band energies (4 atoms, 675 k-points, bands at 264 k-points): 11 s on 4 vCPUs (Intel Xeon).", "Our DFT code, r²SCAN single point with density of states (4 atoms, 2,000 k-points): 16 s on 4 vCPUs (Intel Xeon).", "Our DFT code, r²SCAN+SOC single point with density of states (4 atoms, 2,000 k-points): 28 s on 16 vCPUs (Intel Xeon).", "Together these used 21 vCPU-minutes."]}}